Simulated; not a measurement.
{"formula": "YNi3Pt2", "space_group": "P6/mmm", "property": "relaxed structure and formation energy", "method": {"name": "r²SCAN", "program": "our DFT code", "known_error": "On magnetic metals in our tests, it missed measured formation enthalpies by 0.08 eV per atom and volumes by 2% on average. Its competing phases and elements may have used any of our builds. Put on one zero, their energies agreed within 0.13 meV per atom in nine of ten, but about one magnetic run in fifty ended in another state."}, "notes": ["A learned potential took the relaxation's first steps, and DFT finished it. No distortion of lower symmetry was looked for, except any that an order of spins or orbitals brings, so the crystal may be unstable against one.", "The values with spin–orbit coupling rest on a further run, with no atom moved and the spins started along c. All the others leave it out. In our tests on six compounds, our DFT code and VASP differed by 0.01 eV per atom on average in the coupling's effect on the formation energy.", "The hull is built from a list of measured and predicted phases of these elements, in the same method. Most of those were relaxed by a learned potential and then loosely by DFT, which in a few left the potential's cell as it was.", "In our tests the cohesive energies of 22 transition metals missed by 0.4 eV per atom on average, and a compound carries its elements' errors in proportion.", "The states at the Fermi level are averaged over about 0.1 eV.", "The formation energy is relative to hcp Y (ferromagnetic in r²SCAN, unlike the real metal; the moments lower that metal by about 40 meV per Y atom), ferromagnetic fcc Ni and fcc Pt.", "Our list of phases has no other structure of this formula, so none was compared.", "r²SCAN can give a metal moments that are too large, or that the real one lacks, and can choose the wrong order."], "structure": {"cell": {"a": 5.041, "c": 4.183}, "sites": [["Y", "1a", 0, 0, 0], ["Ni", "3g", 0.5, 0, 0.5], ["Pt", "2c", "1/3", "2/3", 0]], "relaxed_in": "r²SCAN", "before_relaxation": {"source": "a calculated one from the Open Quantum Materials Database", "space_group": "P6/mmm", "cell": {"a": 5.08, "c": 4.18}, "sites": [["Y", "1a", 0, 0, 0], ["Ni", "3g", 0.5, 0, 0.5], ["Pt", "2c", "1/3", "2/3", 0]]}}, "values": {"formation_energy_eV_per_atom": -0.551, "energy_above_hull_meV_per_atom": 57, "cohesive_energy_eV_per_atom": 5.46, "band_gap_eV": 0.0, "states_at_fermi_level_per_eV_per_atom": 0.67, "unenhanced_sommerfeld_coefficient_mJ_per_K2_per_mol_of_atoms": 1.57, "density_g_per_cm3": 11.82, "volume_Å3_per_atom": 15.34, "magnetic_order": "ferromagnetic", "kind_of_order_is_decided_in_this_method": true, "net_moment_μB_per_formula_unit": 1.92, "formation_energy_with_spin_orbit_eV_per_atom": -0.539, "band_gap_with_spin_orbit_eV": 0.0, "states_at_fermi_level_with_spin_orbit_per_eV_per_atom": 0.66, "dimensions_of_bonding": 3, "is_polar": false, "nearest_neighbours_Å": {"Ni–Ni": 2.52, "Ni–Pt": 2.55, "Y–Pt": 2.91}, "neighbours": {"Y": "6 Pt at 2.91 Å and 12 Ni at 3.28 Å", "Ni": "4 Ni at 2.52 Å, 4 Pt at 2.55 Å and 4 Y at 3.28 Å [icosahedron]", "Pt": "6 Ni at 2.55 Å, 3 Y at 2.91 Å and 3 Pt at 2.91 Å"}, "lowest_mixture_of_other_formulas": [{"formula": "YPt2", "space_group": "Cmcm", "share_of_atoms": 0.5, "formation_energy_eV_per_atom": -1.216, "structure_is_from": "our own calculations"}, {"formula": "Ni", "share_of_atoms": 0.5}], "energy_above_that_mixture_meV_per_atom": 57}, "notes_on_the_results": {"notes": ["The YPt₂ in the mixture lies 45 meV per atom below a measured form, which is in space group Fd-3m (COD 2310882)."]}, "run_times": {"relaxation_and_ground_state": ["The learned potential PET-OMat, first guess at the structure, which DFT may not use (6 atoms): 10 s on 4 vCPUs (AMD EPYC).", "Our DFT code, r²SCAN single point, 10 runs: from 9 s (6 atoms, 441 k-points, light settings) to 33 s (6 atoms, 1,200 k-points, spin-polarised) on 4 vCPUs (Intel Xeon), summing to 3.1 min.", "Our DFT code, r²SCAN single point, 4 runs (spin-polarised): from 11 s (12 atoms, 600 k-points) to 23 s (24 atoms, 300 k-points) on 16 vCPUs, summing to 66 s.", "Our DFT code, r²SCAN relaxation, 3 runs (spin-polarised, 4 steps): from 14 s (6 atoms, 576 k-points) to 38 s (24 atoms, 300 k-points) on 16 vCPUs, summing to 68 s.", "Our DFT code, r²SCAN single point, 2 runs (12 atoms, 240 k-points, spin-polarised, light settings): 71 s to 1.9 min each on 16 vCPUs.", "Our DFT code, r²SCAN single point, 2 runs (12 atoms, 216 k-points, spin-polarised, light settings): 3.1 to 7.8 min each on 4 vCPUs (Intel Xeon).", "Our DFT code, r²SCAN single point with band energies (6 atoms, 1,200 k-points, bands at 209 k-points, spin-polarised): 9 s on 16 vCPUs (AMD EPYC).", "Our DFT code, r²SCAN single point with density of states (6 atoms, 252 k-points, 2,016-point k-mesh for the density of states, spin-polarised): 22 s on 4 vCPUs (Intel Xeon).", "Our DFT code, r²SCAN+SOC single point with density of states (6 atoms, 252 k-points, 2,016-point k-mesh for the density of states): 11 s on 16 vCPUs (AMD EPYC).", "Together these used 2.5 vCPU-hours."]}}